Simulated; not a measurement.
{"material": "Al0.75Sc0.25N with Y on 16.7% of the cation sites, as a (0001) film at +3% biaxial strain", "wanted": "its permittivity, stiffness and piezoelectric constants", "series": ["Wurtzites with 8 Y on cation sites, in a cell of 48 formula units, as a film at +3% strain: the host changes", "Al0.75Sc0.25N with 8 X on cation sites, in a cell of 48 formula units, as a film at +3% strain: the element X changes", "Al0.75Sc0.25N with n Y on cation sites, in a cell of 48 formula units, as a film at +3% strain: the number n changes", "Al0.75Sc0.25N with 8 Y on cation sites, in a cell of 48 formula units, as a film: the strain changes"], "method": "Plane-wave PAW DFT in our DFT code, at 0 K, in a neutral periodic cell of 48 formula units, Al28Sc12Y8N48, with a smooth cutoff centred at 570 eV (510 in HSE06). Structures were searched with the learned potential PET-MAD, and relaxed on the forces of r²SCAN+rVV10. The cations are in one fixed quasi-random arrangement. The film is a bulk cell with no surfaces, whose plane is held at this strain from the same composition's stress-free wurtzite phase (positive is tensile). Its height is free. Values in r²SCAN, PBEsol and LDA are each relaxed again in that functional, on its own lattice. Gaps are between the last filled and the first empty level on four k-points that include Γ, after a search for lower electronic states, and HSE06's are on the r²SCAN+rVV10 structures. Optical permittivities and Born charges are by perturbation theory, on k-points that our DFT code refines. The ions' harmonic response, the stiffness and the Berry phases are by finite differences on the k-point (¼, ¼, ¼).", "definitions": "Permittivities are relative and at fixed strain, stiffnesses are at fixed field, and piezoelectric constants are the proper ones. All are those of one domain, with no part from moving walls, hopping defects or a change of phase. Axis 3 is c, from a cation to the anion that it bonds along c, and the tensors are averaged about it. d33f = e33/C33 and e31f = e31 − e33·C13/C33 are a clamped film's, kt² = e33²/(e33² + ε₀·ε33·C33), and the sound speed is the longitudinal one at open circuit. Stiffnesses are the slopes of the stress in the strained state, and C13 is that of σ3. The effective polar frequency is that at which one vibration with all the Born charges' strength would give the ions' part of the permittivity. The shifts are means along axis 3, for a field or a strain along it, and linearity is tested only there. Coordinations are Hoppe's effective ones.", "known_errors": ["Mean errors of r²SCAN+rVV10 against measurements at room temperature, with marks that were set beforehand: undoped wurtzites' stiffness, 5% on 15 values (mark 10%); undoped wurtzites' piezoelectric constants, 17% on 6 values (mark 20%); undoped wurtzites' static permittivity, 8% on 5 values (mark 15%); AlScN's stiffness, 5% on 14 values (mark 10%) and 8% on 6 changes with doping (mark 50%); AlScN's piezoelectric constants e, 10% on 11 values (mark 20%) and 22% on 2 changes with doping (mark 50%); AlScN's piezoelectric constants d, 13% on 7 values (mark 30%); d33 in wurtzite alloys other than AlScN, 57% on 4 values (mark 30%), which misses; their gain in d33, 37% on 6 changes with doping (mark 50%); AlN alloys' coupling, 36% on 7 values (mark 30%) and 65% on 2 changes with doping (mark 50%), which misses; AlN alloys' sound speed, 6% on 5 values (mark 7%) and 20% on 3 changes with doping (mark 50%); AlN alloys' static permittivity, 19% on 8 values (mark 20%); wurtzites' optical permittivity, 12% on 11 values (mark 10%) and 37% on 5 changes with doping (mark 50%), which misses.", "For AlN and its alloys alone, the sizes were off by these amounts: static permittivity −35 to +15% (9 values); constants e −13 to +24% (14 values); constants d −22 to +28% (9 values); coupling −4 to +94% (7 values); stiffness −16 to +14% (19 values); optical permittivity −6 to −3% (3 values).", "Most alloys' measured values are films' or resonators', and laboratories differ by up to about half, so that error may not all be the method's. Strained films, GaN's piezoelectric constants and hosts other than AlN, GaN and ZnO weren't checked against measurements.", "Against denser k-meshes, in three alloys, the semilocal permittivities, stiffnesses and e33 moved by 0.2% at most, and the shears' e by under 2%.", "In 8 polar cells VASP, along our DFT code's patterns of shifts, differed on average by 12.6% in the ions' part of ε33, 1.2% in e33 and 0.3% in C33.", "In 12 nitride alloys, the standard deviation between two or three quasi-random arrangements was 0 to 8% in e33, 1 to 12% in d33f and 0 to 5% in ε33."], "phases": {"wurtzite": {"static_permittivity_33": {"r²SCAN+rVV10": 17.16, "r²SCAN": 17.04, "PBEsol": 19.65, "LDA": 19.71}, "static_permittivity_11": {"r²SCAN+rVV10": 10.94, "r²SCAN": 11.03, "PBEsol": 11.47, "LDA": 11.24}, "optical_permittivity_33": {"r²SCAN+rVV10": 5.55, "r²SCAN": 5.52, "PBEsol": 6.18, "LDA": 6.13}, "optical_permittivity_11": {"r²SCAN+rVV10": 5.3, "r²SCAN": 5.27, "PBEsol": 5.8, "LDA": 5.77}, "e33_C_per_m2": {"r²SCAN+rVV10": 3.41, "r²SCAN": 3.28, "PBEsol": 3.9, "LDA": 4.12}, "e31_C_per_m2": {"r²SCAN+rVV10": -0.68, "r²SCAN": -0.63, "PBEsol": -0.79, "LDA": -0.86}, "e15_C_per_m2": {"r²SCAN+rVV10": -0.11, "r²SCAN": -0.1, "PBEsol": -0.12, "LDA": -0.13}, "d33f_pm_per_V": {"r²SCAN+rVV10": 22.26, "r²SCAN": 21.13, "PBEsol": 31.21, "LDA": 32.46}, "e31f_C_per_m2": {"r²SCAN+rVV10": -3.39, "r²SCAN": -3.14, "PBEsol": -4.65, "LDA": -5.16}, "thickness_coupling_kt2_percent": {"r²SCAN+rVV10": 33.3, "r²SCAN": 31.5, "PBEsol": 41.2, "LDA": 43.4}, "C33_GPa": {"r²SCAN+rVV10": 153, "r²SCAN": 155, "PBEsol": 125, "LDA": 127}, "C11_GPa": {"r²SCAN+rVV10": 243, "r²SCAN": 241, "PBEsol": 237, "LDA": 249}, "C12_GPa": {"r²SCAN+rVV10": 128, "r²SCAN": 122, "PBEsol": 130, "LDA": 141}, "C13_GPa": {"r²SCAN+rVV10": 122, "r²SCAN": 119, "PBEsol": 124, "LDA": 132}, "C44_GPa": {"r²SCAN+rVV10": 111, "r²SCAN": 110, "PBEsol": 108, "LDA": 114}, "sound_speed_along_c_km_per_s": {"r²SCAN+rVV10": 7.87, "r²SCAN": 7.85, "PBEsol": 7.54, "LDA": 7.64}, "gap_eV": {"r²SCAN+rVV10": 2.84, "r²SCAN": 2.92, "PBEsol": 2.26, "LDA": 2.16, "HSE06": 3.64}, "lattice_constants_A": {"r²SCAN+rVV10": [3.452, 4.848], "r²SCAN": [3.455, 4.873], "PBEsol": [3.459, 4.784], "LDA": [3.435, 4.724]}, "what_explains_them_in_r²SCAN+rVV10": {"c_over_a": 1.404, "mean_u": 0.4206, "least_and_most_buckling_of_a_column_A": [0.16, 0.55], "volume_per_cation_site_A3": 25.01, "density_g_per_cm3": 3.704, "by_element": {"Al": {"coordination": 3.9, "bond_A": 1.936, "bader_charge_e": 2.48, "born_charge_11_33_e": [2.66, 2.82], "shift_against_N_pm_per_MV_per_cm": 0.42, "shift_against_N_pm_per_percent_of_strain": 1.75}, "Y": {"coordination": 4.4, "bond_A": 2.255, "bader_charge_e": 1.98, "born_charge_11_33_e": [3.19, 3.52], "shift_against_N_pm_per_MV_per_cm": 0.54, "shift_against_N_pm_per_percent_of_strain": 1.8}, "Sc": {"coordination": 4.2, "bond_A": 2.129, "bader_charge_e": 1.9, "born_charge_11_33_e": [2.99, 3.43], "shift_against_N_pm_per_MV_per_cm": 0.66, "shift_against_N_pm_per_percent_of_strain": 2.16}, "N": {"coordination": 3.6, "bond_A": 1.998, "bader_charge_e": -2.25, "born_charge_11_33_e": [-2.83, -3.09]}}, "mean_stress_in_the_plane_GPa": 6.4, "effective_polar_frequency_11_33_per_cm": [528, 401], "ions'_part_of_the_permittivity_33": {"linear": 11.61, "between fields of ±1 MV/cm": 11.58}, "with_the_ions_clamped": {"e33_C_per_m2": -0.28, "C33_GPa": 318}, "ions'_part_of_e33_C_per_m2": {"linear": 3.68, "between strains of ±0.5%": 3.69}}}}, "changes": {"from": "Al0.75Sc0.25N with Y on 16.7% of the cation sites, as a (0001) film at 0% biaxial strain", "the wurtzite phase's static permittivity along c": {"r²SCAN+rVV10": 2.8, "r²SCAN": 2.65, "PBEsol": 4.2, "LDA": 4.5, "methods_agree_on_the_sign": "yes"}, "the wurtzite phase's e33, in C/m²": {"r²SCAN+rVV10": 0.87, "r²SCAN": 0.83, "PBEsol": 1.17, "LDA": 1.25, "methods_agree_on_the_sign": "yes"}, "the wurtzite phase's d33 with its plane clamped, in pm/V": {"r²SCAN+rVV10": 9.21, "r²SCAN": 8.58, "PBEsol": 15.33, "LDA": 16.37, "methods_agree_on_the_sign": "yes"}, "the wurtzite phase's thickness coupling kt², in %": {"r²SCAN+rVV10": 12.6, "r²SCAN": 12.0, "PBEsol": 17.1, "LDA": 17.9, "methods_agree_on_the_sign": "yes"}, "the wurtzite phase's C33, in GPa": {"r²SCAN+rVV10": -41, "r²SCAN": -40, "PBEsol": -47, "LDA": -51, "methods_agree_on_the_sign": "yes"}}, "r²SCAN+rVV10_structure_of_the_wurtzite_phase": {"cell_A": [[10.356, 0.0, 0.0], [0.0, 11.958, 0.0], [0.0, 0.0, 9.695]], "fractional_positions": {"Al": "0.0017 0.0032 0.0074; 0.1633 0.2459 0.0159; 0.9905 0.1547 0.2510; 0.1680 0.4116 0.2476; 0.9946 0.0008 0.5064; 0.9970 0.1545 0.7595; 0.0037 0.4870 0.0139; 0.1589 0.9241 0.2593; 0.0086 0.5116 0.5035; 0.1618 0.7566 0.5144; 0.9957 0.6759 0.7640; 0.1572 0.9232 0.7516; 0.3455 0.1663 0.2601; 0.5034 0.4040 0.2669; 0.5153 0.2473 0.5067; 0.3345 0.4946 0.0220; 0.4979 0.7561 0.0094; 0.4998 0.9214 0.2522; 0.4893 0.7541 0.5022; 0.4919 0.9182 0.7628; 0.8444 0.2413 0.0092; 0.6673 0.1691 0.2481; 0.8327 0.2368 0.5014; 0.6769 0.1594 0.7640; 0.8300 0.7602 0.0122; 0.8359 0.9289 0.2488; 0.6647 0.4951 0.5013; 0.8454 0.9199 0.7675", "Y": "0.1596 0.2445 0.4773; 0.1700 0.4186 0.7508; 0.0088 0.6687 0.2281; 0.6663 0.0084 0.4990; 0.8458 0.4036 0.7315; 0.6655 0.4955 0.9908; 0.8398 0.7539 0.4859; 0.6660 0.6802 0.7425", "Sc": "0.1660 0.7597 0.9780; 0.3225 0.0019 0.0031; 0.4961 0.2493 0.9911; 0.3324 0.9898 0.4872; 0.3291 0.1603 0.7388; 0.4965 0.4108 0.7280; 0.3317 0.6806 0.2371; 0.3342 0.5091 0.4743; 0.3332 0.6724 0.7419; 0.6690 0.9980 0.9907; 0.8364 0.4033 0.2531; 0.6550 0.6697 0.2429", "N": "0.0024 0.0011 0.2010; 0.1682 0.2425 0.2195; 0.9773 0.1518 0.4434; 0.1560 0.4282 0.4525; 0.9977 0.9999 0.7043; 0.1469 0.2348 0.7072; 0.0019 0.1633 0.9602; 0.1702 0.4140 0.9862; 0.0103 0.4832 0.2070; 0.1769 0.7787 0.1895; 0.0241 0.6644 0.4572; 0.1465 0.9136 0.4569; 0.0041 0.5280 0.7007; 0.1532 0.7616 0.7226; 0.9850 0.6593 0.9700; 0.1506 0.9305 0.9454; 0.3301 0.0055 0.2277; 0.5011 0.2478 0.2094; 0.3611 0.1661 0.4616; 0.5117 0.4056 0.4676; 0.3284 0.9878 0.7125; 0.5195 0.2325 0.7082; 0.3176 0.1719 0.9581; 0.4751 0.4162 0.9477; 0.3389 0.4868 0.2248; 0.4964 0.7687 0.2029; 0.3246 0.6889 0.4643; 0.4981 0.9028 0.4449; 0.3408 0.5092 0.6859; 0.4888 0.7720 0.6976; 0.3447 0.6579 0.9747; 0.4902 0.9088 0.9576; 0.6626 0.0060 0.2167; 0.8354 0.2307 0.2027; 0.6709 0.1894 0.4414; 0.8402 0.4156 0.4760; 0.6678 0.9943 0.7404; 0.8356 0.2152 0.6957; 0.6835 0.1735 0.9574; 0.8565 0.3992 0.9716; 0.6561 0.4883 0.2224; 0.8242 0.7694 0.2145; 0.6422 0.6566 0.4692; 0.8479 0.9307 0.4418; 0.6652 0.4961 0.7109; 0.8536 0.7682 0.7187; 0.6655 0.6875 0.9820; 0.8498 0.9161 0.9645"}}, "run_times": ["one phase's search with PET-MAD, and its r²SCAN+rVV10 relaxations in our DFT code, 2 runs (96 atoms): 200 to 244 s each on 8 vCPUs (AMD EPYC).", "one phase's r²SCAN+rVV10 relaxations in our DFT code as a clamped film, with starts and steps from PET-MAD (96 atoms): 336 s on 8 vCPUs (Intel Xeon).", "r²SCAN+rVV10 relaxations and responses to fields and strains, for 1 phase, in our DFT code (96 atoms): 669 s on 16 vCPUs (AMD EPYC 9R45).", "the phases relaxed again in r²SCAN, in our DFT code, with steps from PET-MAD (96 atoms): 96 s on 8 vCPUs (Intel Xeon).", "r²SCAN relaxations and responses to fields and strains, for 1 phase, in our DFT code (96 atoms): 1,453 s on 16 vCPUs (Intel Xeon).", "the phases relaxed again in PBEsol, in our DFT code, with steps from PET-MAD (96 atoms): 100 s on 8 vCPUs (Intel Xeon).", "PBEsol relaxations and responses to fields and strains, for 1 phase, in our DFT code (96 atoms): 457 s on 16 vCPUs (AMD EPYC 9R45).", "the phases relaxed again in LDA, in our DFT code, with steps from PET-MAD (96 atoms): 154 s on 8 vCPUs (Intel Xeon).", "LDA relaxations and responses to fields and strains, for 1 phase, in our DFT code (96 atoms): 936 s on 16 vCPUs (AMD EPYC 9755).", "HSE06 single points in our DFT code, with a search for lower electronic states (96 atoms): 163 s on 16 vCPUs (AMD EPYC)."]}